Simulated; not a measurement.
{"formula": "Ca3Ni2Sn7", "space_group": "Cmmm", "property": "plasma frequency and Fermi velocity", "method": {"name": "r²SCAN", "program": "The DFT code and BoltzTraP2 26.3.1", "known_error": "In our tests on 28 metals, its plasma frequencies missed the measured ones by 13% in the median and were mostly too high, most of all in the magnets Fe and FeSn, at 1.7 and 2.6 times the measured."}, "notes": ["BoltzTraP2 interpolated the bands from 2313 irreducible k-points. The sums over the Fermi surface are at 300 K, without spin–orbit coupling. The plasma frequency is Drude's, unscreened. All electrons are taken to have one mean free path λ, which isn't calculated. Correlations that make electrons heavier are left out."], "values": {"plasma_frequency_eV": 4.39, "rms_fermi_velocity_1e5_m_per_s": 6.05, "resistivity_times_mean_free_path_1e-16_ohm_m2": 16.5, "lowest_plasma_frequency_eV": 2.85, "highest_plasma_frequency_eV": 5.1, "resistivity_times_mean_free_path_along_best_axis_1e-16_ohm_m2": 12.6, "resistivity_times_mean_free_path_along_worst_axis_1e-16_ohm_m2": 34.4}, "structure": {"cell": {"a": 4.548, "b": 27.603, "c": 4.613}, "sites": [["Ca", "2a", 0, 0, 0], ["Ca", "4j", 0, 0.316, 0.5], ["Ni", "4i", 0, 0.1288, 0], ["Sn", "2c", 0.5, 0, 0.5], ["Sn", "4i", 0, 0.2183, 0], ["Sn", "4i", 0, 0.4116, 0], ["Sn", "4j", 0, 0.0888, 0.5]], "relaxed_in": "r²SCAN", "starting_structure": "a calculated one from the Alexandria database"}, "ground_state": {"method": "r²SCAN", "program": "dft", "energy_above_hull_meV_per_atom": 31, "magnetic_order": "none"}, "notes_on_the_results": {"notes": ["The plasma frequency is 5.10 eV along c, 4.87 along a and 2.85 along b, with a root mean square of 4.39. On their own k-mesh, these sums have 0.49 states per eV and atom at the Fermi level.", "The resistivity times λ is 12.6 × 10⁻¹⁶ Ω m² along c, 13.6 along a and 34.4 along b, with a harmonic mean of 16.5."]}, "run_times": {"this_property": ["r²SCAN single point with band energies, 10 runs (12 atoms, 243 k-points): from 14 s (bands at 60 k-points) to 49 s (bands at 320 k-points) on 16 vCPUs, summing to 5.8 min.", "BoltzTraP2, band interpolation and Boltzmann transport, 5 runs (12 atoms, 6 bands): from 3 s (60 irreducible k-points) to 32 s (2,313 irreducible k-points) on 4 vCPUs (AMD EPYC), summing to 49 s.", "Together these used 95 vCPU-minutes."]}}